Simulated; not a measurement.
{"formula": "Hf4Ni3Pd", "space_group": "Pmm2", "property": "relaxed structure and formation energy", "method": {"name": "r²SCAN", "program": "dft", "known_error": "On alloys and other crystals with few anions or none in our tests, it missed measured formation enthalpies by 0.05 eV per atom and volumes by 1.5% on average. Its competing phases and elements may have used any of our builds. Put on one zero, their energies agreed within 0.13 meV per atom in nine of ten, but about one magnetic run in fifty ended in another state."}, "notes": ["A learned potential took the relaxation's first steps, and DFT finished it. No distortion of lower symmetry was looked for, except any that an order of spins or orbitals brings, so the crystal may be unstable against one.", "The values with spin–orbit coupling rest on a further run, with no atom moved. All the others leave it out.", "The hull is built from a list of measured and predicted phases of these elements, in the same method. Most of those were relaxed by a learned potential and then loosely by DFT, which in a few left the potential's cell as it was.", "In our tests the cohesive energies of 22 transition metals missed by 0.4 eV per atom on average, and a compound carries its elements' errors in proportion.", "The states at the Fermi level are averaged over about 0.1 eV.", "A label such as Hf1 counts that element's sites, in the structure's order.", "The formation energy is relative to hcp Hf, ferromagnetic fcc Ni and fcc Pd (ferromagnetic in r²SCAN, unlike the real metal; the moments lower that metal by about 10 meV per Pd atom).", "Our list of phases has no other structure of this formula, so none was compared."], "structure": {"cell": {"a": 3.243, "b": 4.132, "c": 9.944}, "sites": [["Hf", "1a", 0, 0, 0], ["Hf", "1b", 0, 0.5, 0.2952], ["Hf", "1c", 0.5, 0, 0.5071], ["Hf", "1d", 0.5, 0.5, 0.7764], ["Ni", "1a", 0, 0, 0.7277], ["Ni", "1b", 0, 0.5, 0.5628], ["Ni", "1c", 0.5, 0, 0.2378], ["Pd", "1d", 0.5, 0.5, 0.062]], "relaxed_in": "r²SCAN", "before_relaxation": {"source": "a calculated one from the Alexandria database", "space_group": "Pmm2", "cell": {"a": 3.274, "b": 4.164, "c": 9.955}, "sites": [["Hf", "1a", 0, 0, 0], ["Hf", "1b", 0, 0.5, 0.2958], ["Hf", "1c", 0.5, 0, 0.5074], ["Hf", "1d", 0.5, 0.5, 0.7773], ["Ni", "1a", 0, 0, 0.7282], ["Ni", "1b", 0, 0.5, 0.5633], ["Ni", "1c", 0.5, 0, 0.2386], ["Pd", "1d", 0.5, 0.5, 0.0621]]}}, "values": {"formation_energy_eV_per_atom": -0.527, "energy_above_hull_meV_per_atom": 24, "cohesive_energy_eV_per_atom": 5.97, "band_gap_eV": 0.0, "states_at_fermi_level_per_eV_per_atom": 0.59, "unenhanced_sommerfeld_coefficient_mJ_per_K2_per_mol_of_atoms": 1.39, "density_g_per_cm3": 12.42, "volume_Å3_per_atom": 16.66, "magnetic_order": "none", "formation_energy_with_spin_orbit_eV_per_atom": -0.534, "band_gap_with_spin_orbit_eV": 0.0, "states_at_fermi_level_with_spin_orbit_per_eV_per_atom": 0.61, "dimensions_of_bonding": 3, "is_polar": true, "nearest_neighbours_Å": {"Ni–Ni": 2.64, "Hf–Ni": 2.66, "Hf–Pd": 2.7}, "neighbours": {"Hf1": "4 Pd at 2.70 Å, 3 Ni (1 at 2.71 and 2 at 2.87 Å) and 6 Hf (2 at 3.24 and 4 at 3.44 Å)", "Hf2": "5 Ni (1 at 2.66 and 4 at 2.69 Å), 2 Pd at 2.83 Å and 6 Hf (2 at 3.24 and 4 at 3.37 Å)", "Hf3": "7 Ni (5 at 2.68 and 2 at 2.73 Å) and 8 Hf (2 at 3.24, 4 at 3.37 and 2 at 3.38 Å)", "Hf4": "6 Ni at 2.67 Å, 1 Pd at 2.84 Å and 8 Hf (2 at 3.24, 2 at 3.38 and 4 at 3.44 Å)", "Ni1 and Ni2": "2 Ni at 2.64 Å and 7 Hf at 2.66 to 2.73 Å", "Ni3": "7 Hf (1 at 2.68, 4 at 2.69 and 2 at 2.87 Å) and 2 Pd at 2.71 Å", "Pd": "7 Hf (4 at 2.70, 2 at 2.83 and 1 at 2.84 Å), 2 Ni at 2.71 Å and 2 Pd at 3.24 Å"}, "lowest_mixture_of_other_formulas": [{"formula": "HfNi", "space_group": "Cmcm", "share_of_atoms": 0.5, "formation_energy_eV_per_atom": -0.5, "structure_is_from": "the Materials Project"}, {"formula": "Hf2NiPd", "space_group": "C2/m", "share_of_atoms": 0.5, "formation_energy_eV_per_atom": -0.602, "structure_is_by_analogy": true}], "energy_above_that_mixture_meV_per_atom": 24}, "notes_on_the_results": {"notes": ["No lower state came from starting with parallel or opposed spins."]}, "run_times": {"relaxation_and_ground_state": ["The learned potential PET-OMat, first guess at the structure, which DFT may not use (8 atoms): 8 s on 4 vCPUs (AMD EPYC).", "r²SCAN single point, 13 runs (8 atoms): from 21 s (252 k-points, light settings) to 53 s (672 k-points) on 4 vCPUs (AMD EPYC), summing to 8.2 min.", "r²SCAN single point (16 atoms, 126 k-points, spin-polarised, light settings): 37 s on 16 vCPUs (AMD EPYC).", "r²SCAN relaxation, 2 runs (8 atoms): 20 s (288 k-points, 6 steps) and 23 s (672 k-points, 4 steps) on 16 vCPUs (AMD EPYC).", "r²SCAN single point with band energies (8 atoms, 324 k-points, bands at 300 k-points): 21 s on 16 vCPUs (AMD EPYC).", "r²SCAN single point with density of states (8 atoms, 189 k-points, 1,512-point k-mesh for the density of states): 20 s on 16 vCPUs (AMD EPYC).", "r²SCAN+SOC single point with density of states (8 atoms, 189 k-points, 1,512-point k-mesh for the density of states): 75 s on 16 vCPUs (AMD EPYC).", "Together these used 86 vCPU-minutes."]}}